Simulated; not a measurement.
{"formula": "AgScSnTe3", "space_group": "Cmcm", "property": "spin–orbit splittings at the band edges", "method": {"name": "r²SCAN with spin–orbit coupling", "program": "our DFT code", "known_error": "In our tests on 11 semiconductors with no atom heavier than tellurium, r²SCAN's split-off energies were typically 5% under the measured ones (in Carrier and Wei, arXiv:cond-mat/0403409), while its gaps are usually too narrow, and its spin splittings have had only one test against measurement (Sakano et al., arXiv:1205.3005)."}, "notes": ["The bands, and so the gap, were made self-consistent with spin–orbit coupling, with no atom moved.", "The remaining notes are on the crystal's structure and ground state.", "r²SCAN+rVV10 puts Cu's and Ag's filled d levels too high, so such a compound's gap is typically 0.6 to 1.1 eV too narrow, and can close.", "With spin–orbit coupling a gap in r²SCAN+rVV10 is usually too narrow, so it needn't be nearer the real one than the gap without."], "values": {"r²SCAN_gap_without_the_coupling_eV": 0.2, "r²SCAN_gap_with_the_coupling_eV": 0.0}, "structure": {"cell": {"a": 4.224, "b": 14.292, "c": 10.893}, "sites": [["Ag", "4c", 0, 0.471, 0.25], ["Sc", "4a", 0, 0, 0], ["Sn", "4c", 0, 0.7673, 0.25], ["Te", "4c", 0, 0.096, 0.25], ["Te", "8f", 0, 0.3575, 0.0485]], "relaxed_in": "r²SCAN+rVV10", "starting_structure": "a calculated one from the Open Quantum Materials Database"}, "ground_state": {"method": "r²SCAN+rVV10", "program": "our DFT code", "energy_above_hull_meV_per_atom": 80, "magnetic_order": "none"}, "repeats": [{"of": "a study of the band edges with spin–orbit coupling", "report": ["VASP calculated the crystal again in r²SCAN with spin–orbit coupling, self-consistently and with no atom moved. VASP's levels were taken at the k-points of our DFT code's edges. The bands without the coupling are our DFT code's.", "Band gap with the coupling: none, or under 0.05 eV. So the crystal has no band edges to tell of in this functional."]}], "notes_on_the_results": {"notes": ["With the coupling any gap is under 0.05 eV in this functional, so there are no band edges to tell of.", "HSE06 with the coupling keeps a gap, of 0.26 eV."]}, "run_times": {"this_property": ["Our DFT code, r²SCAN single point, 2 runs (12 atoms): 17 s (48 k-points) and 17 s (144 k-points) on 4 vCPUs (AMD EPYC).", "Our DFT code, r²SCAN single point with band energies (12 atoms, 80 k-points, bands at 99 k-points): 14 s on 16 vCPUs (AMD EPYC).", "Our DFT code, r²SCAN single point with band energies (12 atoms, 80 k-points, bands at 29 k-points): 28 s on 4 vCPUs (AMD EPYC).", "Our DFT code, r²SCAN+SOC single point with band energies (12 atoms, 81 k-points, with a search for the band edges over many further k-points): 17 s on 16 vCPUs (AMD EPYC).", "Together these used 12 vCPU-minutes."]}}